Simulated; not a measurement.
{"formula": "Rb2AgCuF8", "space_group": "Immm", "property": "relaxed structure and formation energy", "method": {"name": "r²SCAN", "program": "dft", "known_error": "On oxides and halides in our tests, it missed measured formation enthalpies by 0.07 eV per atom and volumes by 1% on average. Its competing phases and elements may have used any of our builds. Put on one zero, their energies agreed within 0.13 meV per atom in nine of ten, but about one magnetic run in fifty ended in another state."}, "notes": ["A learned potential took the relaxation's first steps, and DFT finished it. No distortion of lower symmetry was looked for, except any that an order of spins or orbitals brings, so the crystal may be unstable against one.", "The hull is built from a list of measured and predicted phases of these elements, in the same method. Most of those were relaxed by a learned potential and then loosely by DFT, which in a few left the potential's cell as it was.", "In our tests the cohesive energies of 22 transition metals missed by 0.4 eV per atom on average, and a compound carries its elements' errors in proportion.", "A label such as F1 counts that element's sites, in the structure's order.", "The formation energy is relative to bcc Rb, fcc Ag, fcc Cu and F₂ molecules.", "Our list of phases has no other structure of this formula, so none was compared.", "In our tests on oxides and fluorides of Cu or Ag that is beyond divalent, the gap in r²SCAN was typically 45 to 65% narrower than HSE06's, which may itself be too wide."], "values": {"formation_energy_eV_per_atom": -2.03, "energy_above_hull_meV_per_atom": 33, "cohesive_energy_eV_per_atom": 3.3, "band_gap_eV": 1.95, "gap_is_direct": true, "least_direct_gap_eV": 1.95, "density_g_per_cm3": 4.33, "volume_Å3_per_atom": 15.78, "magnetic_order": "none", "dimensions_of_bonding": 3, "is_polar": false, "nearest_neighbours_Å": {"Cu–F": 1.76, "Ag–F": 1.91, "Rb–F": 2.84}, "neighbours": {"Rb": "12 F at 2.84 to 3.19 Å [distorted RbF₁₂ anticuboctahedron]", "Ag": "4 F (2 at 1.91 and 2 at 1.93 Å) [AgF₄ square]", "Cu": "4 F at 1.76 Å [CuF₄ square]", "F1": "1 Ag at 1.91 Å and 2 Rb at 2.87 Å", "F2": "1 Ag at 1.93 Å and 4 Rb (2 at 2.93 and 2 at 3.19 Å)", "F3": "1 Cu at 1.76 Å and 3 Rb (1 at 2.84 and 2 at 3.13 Å)"}, "shortest_distances_of_other_pairs_Å": {"Rb–Cu": 3.64}, "lowest_mixture_of_other_formulas": [{"formula": "RbAgF4", "space_group": "P2_1/c", "share_of_atoms": 0.5, "formation_energy_eV_per_atom": -1.921, "structure_is_by_analogy": true}, {"formula": "RbCuF4", "space_group": "P-62m", "share_of_atoms": 0.5, "formation_energy_eV_per_atom": -2.205, "structure_is_from": "our own calculations"}], "energy_above_that_mixture_meV_per_atom": 33}, "structure": {"cell": {"a": 5.077, "b": 6.224, "c": 11.987}, "sites": [["Rb", "4i", 0, 0, 0.2823], ["Ag", "2b", 0, 0.5, 0.5], ["Cu", "2d", 0.5, 0, 0.5], ["F", "4h", 0, 0.1934, 0.5], ["F", "4j", 0.5, 0, 0.1607], ["F", "8l", 0, 0.3025, 0.1049]], "relaxed_in": "r²SCAN", "before_relaxation": {"source": "a calculated one, made by putting other elements into a structure from the Materials Project or the Crystallography Open Database and relaxing it with the learned potential PET-OMat", "space_group": "Immm", "cell": {"a": 5.288, "b": 6.382, "c": 12.137}, "sites": [["Rb", "4i", 0, 0, 0.2802], ["Ag", "2b", 0, 0.5, 0.5], ["Cu", "2d", 0.5, 0, 0.5], ["F", "4h", 0, 0.1973, 0.5], ["F", "4j", 0.5, 0, 0.1602], ["F", "8l", 0, 0.3044, 0.1055]]}}, "notes_on_the_results": {"notes": ["No moments survive from a start with parallel spins.", "The band gap is direct, at the zone-boundary point k = (0.5, 0.5, 0.5). The conduction bands are as low at the zone-boundary point k = (0, 0.5, 0.5), to within 0.01 eV. Here k is in the reciprocal axes of the conventional cell."]}, "run_times": {"relaxation_and_ground_state": ["The learned potential PET-MAD, first guess at the structure, which DFT may not use (12 atoms): 15 s on 4 vCPUs (AMD EPYC).", "r²SCAN single point, 2 runs (12 atoms): 8 s (48 k-points, spin-polarised) and 11 s (240 k-points) on 4 vCPUs (Intel Xeon).", "r²SCAN relaxation (12 atoms, 48 k-points, 6 steps): 11 s on 4 vCPUs (Intel Xeon).", "r²SCAN single point with band energies, 2 runs (12 atoms, 48 k-points): 9 s (bands at 16 k-points) and 13 s (bands at 56 k-points) on 4 vCPUs (Intel Xeon).", "Together these used 4.5 vCPU-minutes."]}}